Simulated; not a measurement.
{"material": "amorphous SiO₂/largely crystalline HfO₂ with an oxide layer of 50% Nb and 50% P", "family": "dipole layers between amorphous silica and largely crystalline hafnia", "design": {"dopant": "P", "codopant": "Nb", "share": 50}, "added_cations_1e14_per_cm2": {"Nb": 3.63, "P": 3.63}, "method": "Learned potentials made this structure. NEP89 quenched the two films, and PET-MAD relaxed them, and then, with every mass set to 25 u, melted the middle of the stack at 5000 K, held it at 3200 K for 4.5 ps, cooled it to 1400 K in 9 ps and then to 100 K, and relaxed it. r²SCAN at 500 eV (PAW, Γ point, dipole correction) then relaxed it for up to 12 steps, towards 0.12 eV/Å. Atoms tagged 0 stayed where the potentials put them, and those tagged 2 moved as one body. The undoped stacks' and crystalline oxides' values were calculated beforehand in the DFT code, with the same PAW files. A threshold shift is the vacuum step of a blank, which is the same stack with a layer of HfO₂, less this stack's. In trials with P alone, no chain of bonds joined the silica to the hafnia in 3 of 16 cells. The shift of such a cell is that of two separate faces with the oxide between them, and not of a bonded gate stack.", "check_against_measurements": "This method missed its check: for six elements, differences between mean shifts were 0.32 V off, where 0.25 was allowed and predicting no change gives 0.44. That supports a large change's direction, and not its size. The other quantities are unchecked. No measured shift was compared for Nb. No measured shift was compared for P.", "limits": "There is no silicon channel, gate metal or fixed charge, and the layer was put at the interface by hand. The potentials have no explicit long-range electrostatics. PET-MAD's energies favour large dipoles more than r²SCAN's do, so it probably exaggerates differences between layers. The slab's free faces can set its gap. The melt's height is fixed by an assumed volume for each oxide, which the added thickness mostly repeats.", "note": "This is one small glass. Its step scatters from glass to glass by 0.6 to 1.2 V, depending on the layer, so only the mean of many is a prediction. A state's shares are as the DFT code divides it among the atoms, and another division would give other shares.", "zero_of_the_shifts": "The blank only adds HfO₂ to HfO₂, which should shift nothing, yet its vacuum step lies 0.26 ± 0.05 V from that of the stack with no layer, for an unknown cause. So the zero of these shifts is unsure by about that much, and those from the blank were mostly more negative than the measured ones.", "threshold_shift_of_all_cells_V": {"mean": -0.368, "standard_error": 0.099, "cells": 125, "mean_from_the_stack_with_no_layer": -0.098}, "r2SCAN": {"vacuum_step_hafnia_less_silica_eV": -1.084, "slab_gap_eV": 2.958, "highest_filled_state_shares": {"O": 0.94, "Si": 0.0, "Hf": 0.01, "Nb": 0.0, "P": 0.04}, "lowest_empty_state_shares": {"O": 0.31, "Si": 0.02, "Hf": 0.0, "Nb": 0.66, "P": 0.01}, "threshold_shift_V": -0.465, "largest_force_left_eV_per_angstrom": 0.081, "dopants": {"Nb": {"effective_coordination_number": 4.77, "oxygen_bond_angstrom": 1.923, "share_of_its_oxygens_on_Si": 0.35, "share_of_its_oxygens_on_Hf": 0.35}, "P": {"effective_coordination_number": 3.93, "oxygen_bond_angstrom": 1.537, "share_of_its_oxygens_on_Si": 0.19, "share_of_its_oxygens_on_Hf": 0.44}}, "Si_O_Si_bridges": 43, "oxygens_on_one_Si": 10, "O_O_bonds": 0}, "structure_from_the_learned_potentials": {"cell_angstrom": [10.5, 10.5, 30.0], "elements": "O O Si O O O O O O O Si O O O Si Si O O Si Si O O Si Si O O Si O Si Si O Si Si Si Si Si O Si Si O Si O Si O O O O O Si O O O O O O Si O O O O O O O Si O O Si O O O O O Hf O O Hf O O O O O Hf Hf Hf O Hf O O O O Hf O O O Hf O O Hf Hf O O O O O O O Hf O O O Hf Hf Hf O O O O O O O O Hf O O O Hf Hf Hf O Hf O Hf O O Hf O O O O Hf Hf Hf O O O O O O Nb O Nb O O Nb O P Nb O O P O O O O O P O O O P O O", "tags": "0101110100101101000010010111110001110000000001010000111101111101111110002112122122111122222122111122112112122111211221212211211212222112112212211111111111111111111111111111", "positions_angstrom": [[8.918, 8.432, 8.309], [3.255, 0.894, 11.811], [9.775, 1.052, 7.075], [8.054, 10.151, 10.064], [9.459, 8.048, 10.924], [5.68, 0.17, 10.939], [4.837, 8.443, 7.907], [9.911, 6.684, 13.073], [6.283, 1.078, 8.523], [0.777, 1.049, 6.488], [5.145, 6.293, 13.944], [5.702, 6.305, 5.478], [0.308, 9.969, 10.182], [5.035, 6.786, 9.938], [7.134, 6.383, 6.351], [3.438, 2.133, 12.82], [3.78, 4.45, 5.224], [2.109, 9.531, 5.363], [1.842, 8.138, 6.204], [5.511, 2.351, 7.877], [4.929, 4.807, 14.527], [2.535, 3.349, 7.177], [4.111, 5.93, 5.874], [7.825, 3.753, 10.27], [6.579, 3.515, 7.654], [1.307, 8.347, 12.436], [0.554, 1.083, 9.859], [4.049, 4.98, 11.456], [10.185, 8.145, 12.381], [9.341, 9.189, 9.764], [4.159, 5.885, 7.498], [8.142, 3.76, 7.376], [2.794, 3.078, 8.746], [9.798, 2.839, 12.237], [2.525, 4.526, 11.322], [0.449, 5.429, 13.3], [8.94, 2.442, 6.776], [2.239, 0.499, 6.061], [9.228, 8.556, 6.718], [8.087, 7.658, 5.949], [5.133, 6.892, 8.341], [8.111, 5.044, 6.351], [3.501, 2.99, 5.913], [4.367, 2.756, 8.946], [4.866, 2.257, 6.403], [0.154, 2.054, 11.097], [2.849, 6.98, 5.555], [6.574, 4.749, 10.486], [3.508, 9.333, 8.236], [3.264, 0.193, 7.342], [6.653, 6.576, 7.893], [2.259, 8.384, 7.773], [4.011, 9.093, 12.357], [1.484, 5.546, 12.024], [2.396, 3.192, 12.204], [4.158, 10.201, 11.191], [0.204, 7.961, 6.261], [2.284, 4.272, 9.727], [7.368, 2.208, 10.442], [5.852, 6.387, 12.486], [3.626, 6.926, 13.979], [3.148, 1.959, 14.448], [8.663, 4.085, 8.887], [6.868, 0.741, 10.004], [3.5, 9.704, 9.799], [8.831, 3.909, 11.511], [5.424, 5.703, 11.084], [1.903, 1.749, 9.231], [10.457, 3.861, 13.318], [9.102, 10.183, 6.466], [2.8, 1.732, 5.13], [9.939, 0.973, 8.695], [10.358, 7.909, 24.443], [10.012, 8.754, 17.077], [8.571, 10.347, 21.234], [6.858, 2.662, 24.446], [1.706, 4.829, 21.021], [1.611, 3.955, 24.817], [3.358, 1.186, 23.056], [6.815, 10.114, 19.262], [10.356, 9.161, 22.86], [3.358, 2.66, 24.443], [5.068, 0.996, 19.433], [6.95, 0.691, 16.531], [1.073, 1.048, 17.46], [9.469, 7.076, 18.194], [8.608, 1.516, 24.87], [3.358, 6.437, 23.058], [6.859, 6.436, 23.057], [8.606, 9.205, 24.818], [8.608, 5.324, 23.345], [5.418, 2.536, 20.783], [10.359, 6.439, 23.054], [1.607, 1.514, 24.868], [1.665, 0.916, 19.389], [1.668, 6.334, 17.191], [2.411, 9.548, 17.088], [10.176, 3.979, 20.666], [3.358, 7.91, 24.445], [5.108, 1.514, 24.869], [5.194, 10.384, 21.249], [4.684, 0.385, 17.086], [10.358, 1.188, 23.057], [4.519, 8.415, 17.434], [8.463, 2.795, 20.128], [5.109, 6.764, 24.87], [6.941, 8.851, 20.782], [6.857, 9.16, 22.861], [10.357, 3.911, 22.863], [0.734, 2.385, 20.291], [10.264, 9.104, 20.719], [8.393, 0.961, 19.242], [6.859, 7.909, 24.444], [10.321, 5.361, 19.193], [8.482, 5.081, 21.269], [5.104, 3.955, 24.818], [8.605, 3.956, 24.82], [7.488, 6.879, 17.844], [6.858, 1.187, 23.058], [3.44, 10.201, 19.343], [8.61, 6.764, 24.87], [5.108, 0.074, 23.345], [1.6, 10.132, 21.166], [6.592, 1.775, 18.275], [3.358, 3.91, 22.86], [3.596, 3.757, 20.774], [6.803, 4.026, 20.66], [1.607, 0.075, 23.342], [5.09, 5.038, 21.266], [5.108, 5.325, 23.345], [5.107, 9.204, 24.818], [8.607, 0.075, 23.344], [6.858, 3.909, 22.862], [4.943, 2.681, 13.014], [3.653, 8.88, 20.806], [1.606, 9.205, 24.816], [4.906, 5.959, 17.152], [8.62, 7.926, 20.106], [3.358, 9.159, 22.86], [10.358, 2.66, 24.446], [1.763, 6.133, 19.247], [1.607, 5.325, 23.345], [1.607, 6.764, 24.87], [1.426, 9.111, 14.891], [8.762, 0.776, 17.286], [0.537, 7.817, 19.342], [9.84, 5.942, 16.527], [10.234, 0.007, 19.353], [4.709, 3.008, 14.992], [6.165, 7.043, 14.939], [6.16, 7.537, 16.762], [1.007, 3.957, 16.59], [10.289, 0.58, 14.877], [2.756, 8.565, 13.719], [4.41, 3.548, 16.959], [9.135, 0.299, 13.91], [0.555, 10.108, 16.421], [3.309, 2.195, 19.526], [5.991, 4.43, 18.79], [0.782, 5.38, 16.298], [6.266, 2.214, 15.379], [9.071, 1.554, 12.978], [6.836, 9.197, 16.514], [1.129, 5.725, 14.76], [3.531, 4.86, 18.943], [3.875, 9.614, 16.692], [3.995, 9.419, 15.158], [5.329, 7.833, 20.536], [7.824, 0.171, 14.606], [4.748, 4.686, 17.933], [2.685, 7.26, 20.485], [9.464, 9.496, 13.094]]}, "structure_after_r2SCAN": {"cell_angstrom": [10.5, 10.5, 30.0], "elements": "O O Si O O O O O O O Si O O O Si Si O O Si Si O O Si Si O O Si O Si Si O Si Si Si Si Si O Si Si O Si O Si O O O O O Si O O O O O O Si O O O O O O O Si O O Si O O O O O Hf O O Hf O O O O O Hf Hf Hf O Hf O O O O Hf O O O Hf O O Hf Hf O O O O O O O Hf O O O Hf Hf Hf O O O O O O O O Hf O O O Hf Hf Hf O Hf O Hf O O Hf O O O O Hf Hf Hf O O O O O O Nb O Nb O O Nb O P Nb O O P O O O O O P O O O P O O", "tags": "0101110100101101000010010111110001110000000001010000111101111101111110002112122122111122222122111122112112122111211221212211211212222112112212211111111111111111111111111111", "positions_angstrom": [[8.918, 8.432, 8.309], [3.289, 0.754, 11.848], [9.775, 1.052, 7.075], [8.089, 10.096, 10.073], [9.621, 7.956, 10.846], [5.71, 0.113, 10.907], [4.837, 8.443, 7.907], [10.041, 6.649, 13.054], [6.283, 1.078, 8.523], [0.777, 1.049, 6.488], [5.402, 6.155, 13.903], [5.702, 6.305, 5.478], [0.351, 9.965, 10.152], [5.051, 6.756, 9.931], [7.134, 6.383, 6.351], [3.567, 2.043, 12.764], [3.78, 4.45, 5.224], [2.109, 9.531, 5.363], [1.842, 8.138, 6.204], [5.511, 2.351, 7.877], [5.288, 4.631, 14.413], [2.535, 3.349, 7.177], [4.111, 5.93, 5.874], [7.855, 3.702, 10.271], [6.579, 3.515, 7.654], [1.512, 8.208, 12.393], [0.579, 1.078, 9.835], [4.115, 4.95, 11.468], [10.393, 8.056, 12.285], [9.392, 9.154, 9.761], [4.159, 5.885, 7.498], [8.142, 3.76, 7.376], [2.794, 3.078, 8.746], [9.857, 2.817, 12.223], [2.609, 4.464, 11.305], [0.566, 5.381, 13.245], [8.94, 2.442, 6.776], [2.239, 0.499, 6.061], [9.228, 8.556, 6.718], [8.087, 7.658, 5.949], [5.133, 6.892, 8.341], [8.111, 5.044, 6.351], [3.501, 2.99, 5.913], [4.367, 2.756, 8.946], [4.866, 2.257, 6.403], [0.196, 2.072, 11.053], [2.849, 6.98, 5.555], [6.576, 4.665, 10.424], [3.508, 9.333, 8.236], [3.264, 0.193, 7.342], [6.653, 6.576, 7.893], [2.259, 8.384, 7.773], [4.148, 8.947, 12.317], [1.537, 5.475, 11.938], [2.518, 3.11, 12.165], [4.21, 10.096, 11.191], [0.204, 7.961, 6.261], [2.316, 4.271, 9.715], [7.447, 2.143, 10.429], [6.008, 6.327, 12.411], [3.902, 6.806, 14.045], [3.41, 1.864, 14.399], [8.663, 4.085, 8.887], [6.902, 0.694, 9.987], [3.503, 9.665, 9.8], [8.838, 3.863, 11.533], [5.481, 5.658, 11.046], [1.926, 1.737, 9.21], [10.529, 3.835, 13.29], [9.102, 10.183, 6.466], [2.8, 1.732, 5.13], [9.939, 0.973, 8.695], [10.957, 7.305, 24.272], [10.405, 8.303, 16.936], [9.193, 9.811, 21.032], [7.456, 2.057, 24.274], [2.28, 4.258, 20.879], [2.21, 3.35, 24.646], [3.957, 0.582, 22.884], [7.396, 9.628, 19.129], [10.955, 8.557, 22.688], [3.957, 2.056, 24.272], [5.645, 0.477, 19.328], [7.308, 0.413, 16.363], [1.331, 0.917, 17.338], [9.976, 6.632, 17.989], [9.207, 0.912, 24.698], [3.957, 5.833, 22.886], [7.458, 5.832, 22.886], [9.205, 8.6, 24.646], [9.207, 4.72, 23.173], [5.981, 1.996, 20.652], [10.958, 5.834, 22.882], [2.206, 0.91, 24.696], [2.264, 0.381, 19.098], [2.049, 5.895, 17.07], [2.759, 9.544, 17.131], [10.77, 3.391, 20.5], [3.957, 7.306, 24.273], [5.706, 0.91, 24.698], [5.793, 9.799, 21.102], [5.133, 0.091, 17.02], [10.956, 0.583, 22.886], [4.773, 8.096, 17.12], [9.045, 2.224, 19.967], [5.707, 6.16, 24.698], [7.509, 8.3, 20.599], [7.456, 8.556, 22.69], [10.956, 3.307, 22.692], [1.313, 1.789, 20.11], [10.874, 8.572, 20.532], [8.987, 0.414, 19.075], [7.458, 7.305, 24.273], [10.89, 4.794, 19.067], [9.062, 4.499, 21.103], [5.703, 3.351, 24.647], [9.203, 3.352, 24.648], [7.972, 6.602, 17.646], [7.457, 0.583, 22.886], [4.053, 9.671, 19.228], [9.209, 6.16, 24.698], [5.707, -0.53, 23.173], [2.163, 9.6, 20.969], [7.181, 1.32, 18.181], [3.956, 3.306, 22.688], [4.165, 3.22, 20.614], [7.393, 3.468, 20.492], [2.206, -0.53, 23.171], [5.681, 4.482, 21.103], [5.706, 4.72, 23.174], [5.706, 8.6, 24.646], [9.205, -0.529, 23.173], [7.456, 3.305, 22.69], [5.101, 2.551, 12.825], [4.227, 8.309, 20.636], [2.205, 8.601, 24.644], [5.4, 5.66, 17.176], [9.184, 7.394, 19.953], [3.957, 8.555, 22.689], [10.957, 2.056, 24.274], [2.26, 5.614, 19.12], [2.206, 4.72, 23.174], [2.206, 6.16, 24.698], [1.653, 8.938, 14.931], [9.25, 0.262, 17.05], [1.061, 7.285, 19.164], [10.236, 5.347, 16.426], [10.824, -0.59, 19.049], [5.049, 2.81, 14.819], [6.504, 6.848, 14.858], [6.551, 7.265, 16.684], [1.624, 3.582, 16.105], [10.576, 0.437, 14.763], [2.942, 8.401, 13.725], [4.908, 3.262, 16.804], [9.42, 0.185, 13.807], [0.667, 9.955, 16.425], [3.882, 1.677, 19.338], [6.539, 3.97, 18.641], [1.218, 4.989, 16.088], [6.564, 1.894, 15.166], [9.223, 1.5, 12.986], [7.172, 8.944, 16.436], [1.403, 5.645, 14.618], [4.07, 4.402, 18.852], [4.186, 9.42, 16.583], [4.201, 9.39, 15.04], [5.9, 7.312, 20.2], [8.126, -0.103, 14.492], [5.285, 4.317, 17.84], [3.141, 6.753, 20.407], [9.749, 9.476, 12.89]]}, "run_times": ["melt and quench of 2 cells with the learned potential PET-MAD, 64 runs (172 atoms): 2,159 to 6,848 s each on 4 vCPUs (AMD EPYC, Intel Xeon).", "r²SCAN relaxation, 127 runs (172 atoms): 137 to 785 s each on 16 vCPUs (AMD EPYC, Intel Xeon).", "HSE06 single point, 4 runs (172 atoms): 536 to 922 s each on 16 vCPUs (AMD EPYC, Intel Xeon)."]}